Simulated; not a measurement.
{"formula": "KCu3O2(AsO4)2", "space_group": "C2/m", "property": "magnetic ground state among collinear orders", "method": {"name": "r²SCAN", "program": "dft", "known_error": "On insulators without a U in our tests, it told rightly whether a magnet has a net moment or is an antiferromagnet in 124 of 135, missed measured ordered moments by 0.4 μB on average, and gave an order to 9 of 22 that really have none. Its competing phases and elements may have used one too. Put on one zero, their energies agreed within 0.13 meV per atom in nine of ten, but about one magnetic run in fifty ended in another state."}, "notes": ["The moments are spins alone, and a site's is that within a sphere whose radius is about 0.4 of its atom's shortest bond.", "A label such as Cu1 counts that element's sites, in the structure's order."], "caution": "Some of these results are doubtful; see the notes after them.", "structure": {"cell": {"a": 9.906, "b": 5.949, "c": 7.931, "beta": 115.65}, "sites": [["K", "2a", 0, 0, 0], ["Cu", "2c", 0, 0, 0.5], ["Cu", "4f", 0.25, 0.25, 0.5], ["As", "4i", 0.4429, 0, 0.238], ["O", "4i", 0.2073, 0, 0.5988], ["O", "4i", 0.2939, 0, 0.282], ["O", "4i", 0.3894, 0, 0.0045], ["O", "8j", 0.0467, 0.2596, 0.3349]], "relaxed_in": "r²SCAN", "starting_structure": "a calculated one from the Materials Project"}, "values": {"magnetic_order": "ferromagnetic", "kind_of_order_is_decided_in_this_method": false, "net_moment_μB_per_formula_unit": 2.0, "magnetisation_T": 0.11, "site_moments_μB": {"Cu1": 0.62, "O1": 0.11, "O2": 0.04, "O3": 0.39}, "list_of_orders": [{"order": "parallel spins", "energy_meV_per_magnetic_atom": 0}, {"order": "spins opposed in half of the Cu1–Cu1 pairs at 5.78 Å and none at 7.89 Å", "energy_meV_per_magnetic_atom": 3.3}, {"order": "spins opposed in half of the Cu1–Cu1 pairs at 5.78 Å and half at 7.89 Å", "energy_meV_per_magnetic_atom": 4.4}, {"order": "spins opposed in none of the Cu1–Cu1 pairs at 5.78 Å and all at 7.89 Å", "energy_meV_per_magnetic_atom": 4.4}, {"order": "spins opposed in all of the Cu1–Cu1 pairs at 5.78 Å and none at 7.89 Å", "energy_meV_per_magnetic_atom": 6.8}]}, "ground_state": {"method": "r²SCAN", "program": "dft", "energy_above_hull_meV_per_atom": 104}, "notes_on_the_results": {"notes": ["A second start reached a lower form with another magnetic state, so the kind of order isn't decided.", "By their coarse meshes of k-points, the list's energies can be several meV off.", "Started from a learned potential's guess instead, DFT relaxes the crystal into another form, with space group C2/m and 13.32 Å³ per atom, which is 8 meV per atom lower. That form is antiferromagnetic, with moments of up to 0.96 μB within atomic spheres.", "Another structure of this formula, one from the Materials Project in space group C2/m too but with its atoms arranged differently, lies 8 meV per atom below the crystal.", "This is the lowest state found from seven collinear starts. The list's distances and energies, per magnetic atom, are from rougher runs with fewer k-points, on the structure relaxed from parallel spins. With the full k-points, and relaxed only where that promised a gain, the best other state of short period lies 4.4 meV per magnetic atom higher. An order that turns over less often, as with two layers up and two down, lies closer to parallel spins, at +3.3 meV per magnetic atom with the full k-points, but isn't counted as the best other state. The list leaves out further states, from +10.8 up. The atoms that count as magnetic here are 1/3 of the Cu.", "Without a U, the gap in r²SCAN of a compound with moments on an open d shell can be several times too narrow."]}}